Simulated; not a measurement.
{"formula": "AgZnF6", "space_group": "P-31c", "property": "Bader charges", "method": {"name": "r²SCAN, with Bader's analysis of the density", "program": "our DFT code", "known_error": "In our tests on over 100 crystals, our DFT code's and VASP's mean charges of an element differed by 0.01 e in the median, and by about 0.3 e at most, in perchlorates, where our DFT code's match a calculation with all the electrons."}, "notes": ["A Bader charge is not an oxidation state: in a salt it's usually smaller, and in an alloy it also counts how the atoms share the space.", "Our own script averages the atoms' charges, and gives any maximum of the density on a bond between two like atoms of a non-metal or metalloid to those atoms.", "The remaining notes are on the crystal's structure and ground state.", "r²SCAN can choose the wrong magnetic order, or give one to a crystal that really has none."], "caution": "The crystal's structure or ground state is in some doubt; see the notes after the results.", "values": {"mean_charges_e": {"Ag": 1.79, "Zn": 1.63, "F": -0.57}, "mean_basin_volumes_Å3": {"Ag": 11.1, "Zn": 8.1, "F": 13.4}}, "structure": {"cell": {"a": 4.95, "c": 9.388}, "sites": [["Ag", "2b", 0, 0, 0], ["Zn", "2c", "1/3", "2/3", 0.25], ["F", "12i", 0.0171, 0.3345, 0.1249]], "relaxed_in": "r²SCAN", "starting_structure": "a calculated one from the Alexandria database"}, "ground_state": {"method": "r²SCAN", "program": "our DFT code", "energy_above_hull_meV_per_atom": 7, "magnetic_order": "antiferromagnetic"}, "notes_on_the_results": {"notes": ["The remaining notes are on the crystal's structure and ground state.", "In its magnetic order, a distortion strains the crystal by up to 1.2% and shifts atoms by up to 0.09 Å, which is averaged out in the structure that is given.", "Without a U, the gap in r²SCAN of a compound with moments on an open d shell can be several times too narrow."]}, "run_times": {"this_property": ["Our DFT code, r²SCAN single point with Bader charges (32 atoms, 96 k-points, spin-polarised): 32 s on 16 vCPUs (AMD EPYC)."]}}